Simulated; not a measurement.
{"material": "Hf0.5Zr0.5O2 with Tm on 18.8% of the cation sites and compensating vacancies on 4.69% of the O sites, stress-free", "series": ["Hf0.5Zr0.5O2 with 6 X on cation sites and 3 anion vacancies, in a cell of 32 formula units, stress-free: the element X changes", "Hf0.5Zr0.5O2 with 2n Tm on cation sites and n anion vacancies, in a cell of 32 formula units, stress-free: the number n changes", "Fluorite oxides with 6 Tm on cation sites and 3 anion vacancies, in a cell of 32 formula units, stress-free: the host changes"], "method": "Plane-wave PAW DFT in our DFT code, with static nuclei, in a neutral periodic cell of 32 formula units, Hf13Zr13Tm6O61. Structures were searched with the learned potential PET-MAD, which also proposed the steps, and relaxed on r²SCAN+rVV10's forces at the k-point (¼, ¼, ¼). Values in r²SCAN, PBEsol and LDA are each relaxed again in that functional, on its own lattice, and HSE06's are single points on the r²SCAN+rVV10 structures. Energies, gaps and charges are taken on four k-points that include Γ, after a search for lower electronic states, which also tries spin in the main method, and in the others if the gap is narrow. A gap is between the last filled and the first empty level there, a defect's included. The smooth cutoff is centred at 570 eV, or 510 eV in HSE06. The cell's edges are free and its angles held. The polar phase's long axis is a, its polar and spacer layers alternate along b, and its polar axis is c. Space groups are those of the pure oxides. The starting state was tested for a plateau by relaxing its atoms further, towards 0.001 eV/Å, and then its cell if they moved, and any fall of over 0.5 meV per formula unit was kept. The reversed states and any minimum on a route weren't tested so. The cations are in one fixed quasi-random arrangement. The 4f shell of Tm is held in the core. Coordinations are Hoppe's effective ones, with their weighted bond lengths. The dopants' and vacancies' sites aren't searched again in the reversed state, so it can differ in energy. Uniform reversal is a climbing elastic band on which the rows of anions along c are held in step, as is the ions' net shift along a and b. The atoms are otherwise free. A barrier is its top over the starting state. That top wasn't tested for a second unstable direction, so a lower way may lie beside it. The polarisation is half the charge that a reversal moves along c, by Berry phases. Those phases, and the images' and the reversed state's energies, are at (¼, ¼, ¼). The steepest slope is the field along c at which the band's own path would run downhill throughout. Nothing is relaxed in a field, so it only estimates the intrinsic coercive field. Real films switch by nuclei and moving walls, at lower fields.", "known_errors": ["The checks against measurements give mean differences, for r²SCAN+rVV10 unless another method is named. Our marks were set beforehand. A value's is in brackets, and changes between compositions or stresses have to be within 50% of their size, with 80% going the right way.", "The polarisation by the tetragonal route, against spontaneous ones inferred from Y-doped HfO2 films: 12% off on 3 values (mark 20%). This met our marks.", "That polarisation, against √3 times the remanent one of (111) HfO2 films with Ce, Y or Zr: 2.1 times as large on 5 values (mark 20%); the changes are 46% off; 2 of 2 go the right way. This missed our marks. A remanent value counts only the part of a film that is polar and switches.", "The steepest slope of a uniform reversal's energy against its polarisation, on the route where it's least, against the coercive fields along c of (111) HfO2 films with Ce, Y or Zr: 7.7 times as large on 5 values (mark 50%). This missed our marks. Films switch by nuclei and moving walls.", "Barriers have no measured values. Other dopants weren't checked, nor the effects of vacancies or strain.", "VASP's r²SCAN+rVV10 differs by 4% on 22 barriers (of 74 meV per formula unit on average).", "In undoped crystals, on 24 barriers (of 106 meV per formula unit on average), the differences from the RPA are 5% for r²SCAN+rVV10, 7% for r²SCAN, 5% for PBEsol, 9% for LDA and 12% for HSE06.", "The free path is searched twice, the second time harder, and the lower sound one is kept. ", "Our DFT code warns that the Berry phases' mesh is coarse, but 2×2×4 k-points changed 15 polarisations by 0.3% at most.", "Another quasi-random arrangement of the dopants changed 48 uniform barriers by 11% on average, and 37 meV per formula unit at most."], "doubts": ["Some of these results are doubtful; see the notes after them."], "starting_state": {"r²SCAN+rVV10": {"a_b_c_A": [5.243, 5.088, 5.13], "volume_per_cation_site_A3": 34.21, "by_element": {"Tm": {"coordination": 6.7, "bond_A": 2.282, "bader_charge_e": 2.22}, "Hf": {"coordination": 6.5, "bond_A": 2.125, "bader_charge_e": 2.72}, "Zr": {"coordination": 6.5, "bond_A": 2.137, "bader_charge_e": 2.68}, "O": {"coordination": 3.4, "bond_A": 2.151, "bader_charge_e": -1.37}}, "mean_anion_shifts_from_fluorite_A": {"tetragonal_along_a": 0.265, "polar_along_c": 0.187, "antipolar_along_c": 0.18}}, "gap_eV": {"r²SCAN+rVV10": 3.82, "HSE06": 4.91}}, "uniform_reversal": {"by the tetragonal structure": {"motion": "The threefold oxygens go back through their fluorite sites, and the same layers end polar.", "no_band_to_a_reversed_state": "In r²SCAN+rVV10 the reversed state relaxed to a structure nearer to the cubic phase. It ended 0.27 Å rms from the pure cubic phase, with 2 atoms over 0.7 Å from its sites, and 13% of the way to the monoclinic phase.", "r²SCAN+rVV10": {"tetragonal_minimum": "a distorted one, in which only 49% of the Hf and Zr that could have eight bonds keep them", "anions'_mean_travel_against_the_cations_A": 0.191, "effective_charge_of_an_anion_over_that_travel_e": -1.96, "images": {"charge_switched_uC_per_cm2": [0.0, 5.0, 11.0, 17.4, 25.5, 31.4, 33.5], "energy_meV_per_formula_unit": [0.0, 4.4, 11.7, 14.2, 10.9, -0.3, -6.2], "largest_force_left_eV_per_A": 0.07}}, "top": {"r²SCAN+rVV10": {"a_b_c_A": [5.217, 5.1, 5.127], "volume_per_cation_site_A3": 34.1, "by_element": {"Tm": {"coordination": 7.1, "bond_A": 2.293, "bader_charge_e": 2.22}, "Hf": {"coordination": 6.3, "bond_A": 2.118, "bader_charge_e": 2.72}, "Zr": {"coordination": 6.5, "bond_A": 2.142, "bader_charge_e": 2.68}, "O": {"coordination": 3.4, "bond_A": 2.153, "bader_charge_e": -1.37}}, "mean_anion_shifts_from_fluorite_A": {"tetragonal_along_a": 0.223, "polar_along_c": 0.083, "antipolar_along_c": 0.078}}, "gap_eV": {"r²SCAN+rVV10": 3.97, "HSE06": 5.07}}}, "with the layers changing roles": {"motion": "The spacer layers turn polar as the polar ones turn into spacers. Halfway is the Pbcn structure, or the tetragonal one where the antipolar shift vanishes.", "no_band_to_a_reversed_state": "In r²SCAN+rVV10 the reversed state relaxed to a structure nearer to the tetragonal phase. It ended 0.27 Å rms from the pure tetragonal phase, with 1 atom over 0.7 Å from its sites, and 15% of the way to the antipolar phase."}, "across the cation planes": {"motion": "The threefold oxygens go on through a plane of cations, by the Pbcm structure. That moves charge the opposite way to the other two routes.", "no_band_to_a_reversed_state": "In r²SCAN+rVV10 the reversed state relaxed to a structure nearer to the tetragonal phase. It ended 0.29 Å rms from the pure tetragonal phase, with 1 atom over 0.7 Å from its sites, and 21% of the way to the antipolar phase."}}, "notes_on_the_results": {"doubts": ["The cell that is listed as the polar phase is strongly distorted, and lies 33% of the way to the tetragonal phase. The other energies count from it."]}, "run_times": ["tighter r²SCAN+rVV10 relaxations of the phases in our DFT code, 11 runs (93 atoms): 52 to 97 s each on 8 vCPUs (AMD EPYC 9755, Intel Xeon 6975P-C).", "one route's r²SCAN+rVV10 relaxations and elastic bands in our DFT code, with starts and steps from PET-MAD, 3 runs (93 atoms): 374 to 1,308 s each on 8 vCPUs (AMD EPYC 9755).", "r²SCAN+rVV10 single points in our DFT code, with a search for lower electronic states and Bader charges (93 atoms): 1,610 s on 8 vCPUs (AMD EPYC 9755).", "the phases, bands and saddle relaxed again in r²SCAN, in our DFT code, with steps from PET-MAD (93 atoms): 416 s on 8 vCPUs (AMD EPYC 9755).", "tighter r²SCAN relaxations of the phases in our DFT code (93 atoms): 274 s on 8 vCPUs (AMD EPYC 9755).", "r²SCAN single points in our DFT code, with a search for lower electronic states (93 atoms): 436 s on 8 vCPUs (AMD EPYC 9755).", "the phases, bands and saddle relaxed again in PBEsol, in our DFT code, with steps from PET-MAD (93 atoms): 206 s on 8 vCPUs (AMD EPYC 9755).", "tighter PBEsol relaxations of the phases in our DFT code (93 atoms): 211 s on 8 vCPUs (AMD EPYC 9755).", "PBEsol single points in our DFT code, with a search for lower electronic states (93 atoms): 259 s on 8 vCPUs (AMD EPYC 9755).", "the phases, bands and saddle relaxed again in LDA, in our DFT code, with steps from PET-MAD (93 atoms): 236 s on 8 vCPUs (AMD EPYC 9755).", "tighter LDA relaxations of the phases in our DFT code (93 atoms): 149 s on 8 vCPUs (AMD EPYC 9755).", "LDA single points in our DFT code, with a search for lower electronic states (93 atoms): 182 s on 8 vCPUs (AMD EPYC 9755).", "HSE06 single points in our DFT code, with a search for lower electronic states (93 atoms): 46 s on one H100.", "r²SCAN+rVV10 single points in our DFT code, with a search for lower electronic states and Berry phases (93 atoms): 529 s on 8 vCPUs (AMD EPYC 9755).", "r²SCAN+rVV10 single points in our DFT code, with a search for lower electronic states (93 atoms): 238 s on 8 vCPUs (AMD EPYC 9755)."]}